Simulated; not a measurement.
{"material": "amorphous SiO₂/largely crystalline HfO₂ with an oxide layer of 75% Ta and 25% Gd", "family": "dipole layers between amorphous silica and largely crystalline hafnia", "design": {"dopant": "Gd", "codopant": "Ta", "share": 75}, "added_cations_1e14_per_cm2": {"Gd": 1.81, "Ta": 5.44}, "method": "Learned potentials made this structure. NEP89 quenched the two films, and PET-MAD relaxed them, and then, with every mass set to 25 u, melted the middle of the stack at 5000 K, held it at 3200 K for 4.5 ps, cooled it to 1400 K in 9 ps and then to 100 K, and relaxed it. r²SCAN in VASP at 420 eV (PAW, Γ point, dipole correction) then relaxed it for up to 12 steps, towards 0.12 eV/Å. Atoms tagged 0 stayed where the potentials put them, and those tagged 2 moved as one body. A threshold shift is the vacuum step of a blank, which is the same stack with a layer of HfO₂, less this stack's. The learned potential is poor for open 4f shells, so it melted Y in place of Gd, and only the DFT relaxation tells the two apart. There Gd is trivalent, with its 4f electrons held in the core, so their levels are left out of the gap. Our DFT code has no PAW file of Eu, Gd or Yb with 4f in the core, so VASP calculated these cells. The undoped ones are our DFT code's.", "check_against_measurements": "This method missed its check: for six elements, differences between mean shifts were 0.32 V off, where 0.25 was allowed and predicting no change gives 0.44. That supports a large change's direction, and not its size. The other quantities are unchecked. Measured with Gd alone, in other stacks: about −0.35 V from a cap of unknown dose, though +0.11 V without the gate's silicon overlayer (Caraveo-Frescas et al., Applied Physics Letters, 2012).", "limits": "There is no silicon channel, gate metal or fixed charge, and the layer was put at the interface by hand. The potentials have no explicit long-range electrostatics. PET-MAD's energies favour large dipoles more than r²SCAN's do, so it probably exaggerates differences between layers. The slab's free faces can set its gap. The melt's height is fixed by an assumed volume for each oxide, which the added thickness mostly repeats.", "note": "This is one small glass. Its step scatters from glass to glass by 0.6 to 1.2 V, depending on the layer, so only the mean of many is a prediction. A state's shares are of its weight inside VASP's PAW spheres, and another division would give other shares.", "zero_of_the_shifts": "The blank only adds HfO₂ to HfO₂, which should shift nothing, yet its vacuum step lies 0.26 ± 0.05 V from that of the stack with no layer, for an unknown cause. So the zero of these shifts is unsure by about that much, and those from the blank were mostly more negative than the measured ones. This layer's mean shift is negative from the blank and positive from the stack with no layer, so the calculation doesn't show which way it moves a threshold.", "threshold_shift_of_all_cells_V": {"mean": -0.2, "standard_error": 0.069, "cells": 125, "mean_from_the_stack_with_no_layer": 0.067}, "left_out_of_the_mean_because": "the gap was under 0.2 eV", "r2SCAN": {"vacuum_step_hafnia_less_silica_eV": -3.375, "slab_gap_eV": 0.087, "highest_filled_state_shares": {"O": 0.98, "Si": 0.02, "Hf": 0.0, "Ta": 0.0, "Gd": 0.0}, "lowest_empty_state_shares": {"O": 0.12, "Si": 0.0, "Hf": 0.12, "Ta": 0.75, "Gd": 0.01}, "threshold_shift_V": 2.424, "largest_force_left_eV_per_angstrom": 0.201, "dopants": {"Gd": {"effective_coordination_number": 6.74, "oxygen_bond_angstrom": 2.368, "share_of_its_oxygens_on_Si": 0.31, "share_of_its_oxygens_on_Hf": 0.23}, "Ta": {"effective_coordination_number": 4.79, "oxygen_bond_angstrom": 1.938, "share_of_its_oxygens_on_Si": 0.31, "share_of_its_oxygens_on_Hf": 0.42}}, "Si_O_Si_bridges": 43, "oxygens_on_one_Si": 10, "O_O_bonds": 0}, "structure_from_the_learned_potentials": {"cell_angstrom": [10.5, 10.5, 30.0], "elements": "O O O O Si O O Si O O O Si O O Si O O Si O O O O O O O O O O Si O Si O Si O O Si O Si O O O O Si O Si O O Si O O Si Si Si O O Si O O O O O Si Si O Si Si O Si Si Si O O O O O O O O O O Hf Hf Hf Hf Hf O Hf O O Hf Hf O O O O O O O O Hf O O O Hf Hf O Hf O O Hf Hf O Hf O O Hf O O O O O O Hf O O Hf Hf Hf O O Hf Hf Hf O Hf O O O O O O O O O O O Ta O O O O O O Ta Gd O O O O Gd O Ta Ta O Ta O O Ta O O", "tags": "01000010101100001000110010110110011101110110101010101000111111100011011021212121222121112212122222112212122111122221211112211211211122221111122111111111111111111111111111", "positions_angstrom": [[1.927, 1.31, 7.824], [5.331, 9.209, 12.088], [3.949, 4.829, 6.052], [0.362, 1.265, 5.703], [1.901, 1.433, 6.191], [4.692, 8.739, 5.568], [3.426, 3.805, 16.987], [2.369, 4.428, 6.182], [0.799, 3.026, 18.712], [0.579, 6.617, 7.626], [0.701, 6.156, 11.89], [4.297, 5.319, 11.453], [9.398, 4.539, 7.403], [5.057, 4.369, 8.253], [8.849, 8.543, 6.248], [2.846, 0.21, 5.676], [9.988, 7.925, 13.209], [0.757, 1.27, 8.94], [10.086, 7.746, 5.527], [2.122, 8.178, 6.047], [5.576, 2.803, 14.648], [5.699, 5.049, 10.527], [7.41, 8.107, 5.615], [7.438, 3.297, 8.629], [3.601, 1.222, 11.405], [5.612, 6.641, 6.862], [4.672, 8.042, 9.801], [5.872, 5.449, 17.319], [5.364, 5.053, 6.822], [2.847, 4.698, 11.007], [2.786, 0.169, 12.31], [6.166, 9.104, 7.686], [8.04, 3.655, 7.152], [1.345, 0.855, 12.496], [0.722, 3.577, 12.166], [9.492, 9.07, 9.306], [9.86, 1.13, 8.135], [8.768, 0.452, 13.351], [2.838, 9.229, 11.546], [0.771, 2.125, 10.25], [2.357, 2.89, 5.629], [0.448, 10.013, 9.382], [6.551, 9.078, 13.136], [6.804, 4.389, 6.341], [0.438, 2.012, 11.842], [1.598, 4.3, 7.638], [4.788, 8.143, 19.508], [5.981, 8.136, 6.379], [5.993, 1.377, 12.225], [1.528, 5.65, 5.428], [5.116, 1.195, 10.838], [9.491, 1.085, 6.548], [6.032, 3.823, 9.388], [8.904, 10.156, 6.096], [3.611, 9.394, 7.874], [0.962, 7.053, 6.109], [4.99, 4.896, 12.861], [8.242, 9.935, 9.744], [0.35, 4.863, 9.748], [9.481, 1.477, 12.325], [5.38, 2.552, 10.057], [6.534, 2.38, 13.377], [4.182, 8.344, 11.316], [8.875, 8.168, 7.822], [4.966, 9.235, 8.765], [0.256, 5.11, 8.141], [3.939, 6.854, 11.82], [1.191, 4.806, 11.162], [3.306, 9.262, 6.275], [9.811, 7.022, 11.825], [5.238, 0.03, 9.733], [8.444, 2.309, 6.328], [2.602, 6.532, 24.51], [6.33, 9.344, 17.139], [2.598, 1.283, 24.513], [9.65, 7.859, 20.759], [6.1, 8.972, 24.569], [2.743, 2.625, 20.147], [4.347, 1.322, 22.559], [1.004, 7.447, 15.649], [9.6, 5.161, 23.039], [4.35, 2.575, 24.143], [0.851, 7.824, 24.141], [9.688, 4.131, 19.298], [7.849, 7.825, 24.14], [2.478, 0.145, 20.822], [0.918, 6.829, 20.426], [9.621, 0.134, 20.88], [7.849, 1.325, 22.558], [0.85, 2.574, 24.142], [0.903, 1.602, 20.336], [2.6, 8.973, 24.572], [9.621, 5.357, 20.926], [0.852, 4.046, 22.753], [0.846, 1.324, 22.557], [2.6, 3.724, 24.57], [9.599, 6.529, 24.511], [7.847, 6.574, 22.556], [8.041, 2.98, 18.892], [2.888, 9.191, 19.392], [6.098, 6.531, 24.511], [9.6, 3.72, 24.564], [2.69, 7.781, 20.82], [2.602, 10.411, 23.044], [9.54, 9.32, 19.324], [6.1, 1.282, 24.513], [6.1, 5.161, 23.04], [9.709, 2.676, 20.736], [7.985, 5.391, 18.891], [7.993, 6.642, 20.491], [4.407, 1.551, 20.493], [7.85, 9.298, 22.753], [6.1, 10.411, 23.043], [9.6, 8.969, 24.564], [6.1, 3.723, 24.568], [7.895, 1.574, 20.416], [4.348, 6.572, 22.554], [7.908, 0.265, 18.89], [4.02, 8.405, 15.448], [6.35, 9.633, 14.632], [6.159, 5.732, 20.837], [4.35, 4.045, 22.753], [4.35, 7.823, 24.141], [4.541, 0.838, 16.293], [8.998, 1.636, 16.536], [7.85, 2.575, 24.141], [6.167, 9.554, 19.055], [2.799, 7.173, 16.506], [4.35, 9.296, 22.754], [2.475, 5.275, 20.818], [2.485, 4.301, 18.787], [4.213, 6.37, 20.348], [9.602, 10.411, 23.041], [0.854, 9.297, 22.754], [2.6, 5.16, 23.041], [7.849, 4.047, 22.752], [6.178, 0.192, 20.921], [6.559, 7.444, 13.378], [6.06, 2.695, 20.255], [7.688, 8.226, 19.332], [1.575, 0.666, 15.882], [9.6, 1.279, 24.514], [0.849, 6.572, 22.556], [0.67, 5.524, 18.836], [4.376, 0.217, 19.027], [8.447, 7.428, 15.547], [6.382, 4.154, 18.753], [8.489, 6.081, 12.141], [9.767, 9.299, 16.991], [7.68, 1.436, 14.136], [2.715, 9.131, 17.344], [3.331, 10.499, 13.822], [9.675, 10.275, 14.574], [3.302, 10.227, 15.699], [6.187, 7.556, 15.707], [7.33, 3.626, 12.733], [4.524, 4.512, 19.367], [3.055, 6.401, 18.355], [7.949, 9.754, 12.625], [6.747, 0.857, 16.184], [6.028, 2.986, 17.29], [10.413, 0.552, 16.78], [6.862, 5.464, 13.047], [0.365, 0.51, 18.652], [9.916, 8.294, 15.044], [0.925, 8.496, 19.186], [4.055, 5.866, 15.532], [4.992, 4.262, 16.009], [6.697, 5.302, 14.869], [9.744, 7.84, 10.439]]}, "structure_after_r2SCAN": {"cell_angstrom": [10.5, 10.5, 30.0], "elements": "O O O O Si O O Si O O O Si O O Si O O Si O O O O O O O O O O Si O Si O Si O O Si O Si O O O O Si O Si O O Si O O Si Si Si O O Si O O O O O Si Si O Si Si O Si Si Si O O O O O O O O O O Hf Hf Hf Hf Hf O Hf O O Hf Hf O O O O O O O O Hf O O O Hf Hf O Hf O O Hf Hf O Hf O O Hf O O O O O O Hf O O Hf Hf Hf O O Hf Hf Hf O Hf O O O O O O O O O O O Ta O O O O O O Ta Gd O O O O Gd O Ta Ta O Ta O O Ta O O", "tags": "01000010101100001000110010110110011101110110101010101000111111100011011021212121222121112212122222112212122111122221211112211211211122221111122111111111111111111111111111", "positions_angstrom": [[1.927, 1.31, 7.824], [5.472, 9.09, 12.056], [3.949, 4.829, 6.052], [0.362, 1.265, 5.703], [1.901, 1.433, 6.191], [4.692, 8.739, 5.568], [3.726, 3.61, 16.931], [2.369, 4.428, 6.182], [1.168, 2.756, 18.659], [0.579, 6.617, 7.626], [0.831, 6.094, 11.84], [4.372, 5.237, 11.459], [9.398, 4.539, 7.403], [5.057, 4.369, 8.253], [8.849, 8.543, 6.248], [2.846, 0.21, 5.676], [10.131, 7.77, 13.182], [0.757, 1.27, 8.94], [10.086, 7.746, 5.527], [2.122, 8.178, 6.047], [5.834, 2.613, 14.607], [5.813, 5.043, 10.54], [7.41, 8.107, 5.615], [7.438, 3.297, 8.629], [3.765, 1.192, 11.452], [5.612, 6.641, 6.862], [4.671, 8.022, 9.784], [6.255, 5.21, 17.284], [5.364, 5.053, 6.822], [2.933, 4.625, 10.983], [2.958, 0.138, 12.339], [6.166, 9.104, 7.686], [8.04, 3.655, 7.152], [1.541, 0.854, 12.569], [0.817, 3.52, 12.182], [9.461, 9.117, 9.337], [9.86, 1.13, 8.135], [8.98, 0.249, 13.308], [2.95, 9.175, 11.628], [0.917, 2.099, 10.264], [2.357, 2.89, 5.629], [0.47, 10.058, 9.404], [6.71, 8.914, 13.066], [6.804, 4.389, 6.341], [0.595, 1.943, 11.846], [1.598, 4.3, 7.638], [5.164, 7.861, 19.477], [5.981, 8.136, 6.379], [6.196, 1.236, 12.164], [1.528, 5.65, 5.428], [5.25, 1.165, 10.814], [9.491, 1.085, 6.548], [6.059, 3.82, 9.369], [8.904, 10.156, 6.096], [3.611, 9.394, 7.874], [0.962, 7.053, 6.109], [5.089, 4.728, 12.831], [8.237, 9.905, 9.865], [0.378, 4.795, 9.744], [9.675, 1.302, 12.309], [5.437, 2.573, 10.107], [6.77, 2.204, 13.311], [4.267, 8.268, 11.322], [8.875, 8.168, 7.822], [4.966, 9.235, 8.765], [0.256, 5.11, 8.141], [4.063, 6.775, 11.848], [1.271, 4.723, 11.125], [3.306, 9.262, 6.275], [9.934, 6.947, 11.732], [5.271, 0.022, 9.708], [8.444, 2.309, 6.328], [2.972, 6.243, 24.435], [6.602, 9.091, 17.098], [2.968, 0.994, 24.438], [10.019, 7.539, 20.653], [6.469, 8.683, 24.493], [3.117, 2.334, 20.05], [4.717, 1.033, 22.483], [1.239, 7.227, 15.616], [9.97, 4.872, 22.963], [4.72, 2.286, 24.067], [1.221, 7.535, 24.065], [10.046, 3.838, 19.228], [8.218, 7.536, 24.065], [2.843, -0.134, 20.768], [1.299, 6.552, 20.349], [9.957, -0.168, 20.828], [8.219, 1.036, 22.482], [1.22, 2.285, 24.066], [1.264, 1.319, 20.236], [2.97, 8.684, 24.497], [9.971, 5.047, 20.87], [1.221, 3.757, 22.677], [1.216, 1.035, 22.481], [2.97, 3.435, 24.495], [9.968, 6.24, 24.435], [8.217, 6.286, 22.48], [8.37, 2.724, 18.874], [3.27, 8.897, 19.348], [6.468, 6.242, 24.435], [9.97, 3.431, 24.488], [3.059, 7.497, 20.778], [2.972, 10.122, 22.968], [9.897, 9.037, 19.256], [6.469, 0.993, 24.438], [6.47, 4.872, 22.964], [10.076, 2.369, 20.647], [8.379, 5.134, 18.814], [8.368, 6.351, 20.414], [4.752, 1.257, 20.427], [8.219, 9.009, 22.677], [6.47, 10.122, 22.968], [9.97, 8.68, 24.488], [6.47, 3.434, 24.492], [8.243, 1.289, 20.35], [4.718, 6.283, 22.478], [8.242, 0.004, 18.832], [4.164, 8.21, 15.334], [6.49, 9.459, 14.575], [6.532, 5.427, 20.754], [4.719, 3.757, 22.678], [4.719, 7.534, 24.065], [4.785, 0.66, 16.33], [9.291, 1.516, 16.505], [8.22, 2.286, 24.066], [6.529, 9.272, 19.001], [3.027, 6.984, 16.464], [4.72, 9.007, 22.678], [2.84, 5.0, 20.766], [2.839, 4.036, 18.712], [4.568, 6.101, 20.275], [9.971, 10.122, 22.966], [1.224, 9.008, 22.679], [2.97, 4.872, 22.965], [8.219, 3.758, 22.676], [6.542, -0.092, 20.873], [6.703, 7.277, 13.3], [6.384, 2.4, 20.186], [8.033, 7.965, 19.32], [1.829, 0.452, 15.895], [9.97, 0.99, 24.438], [1.219, 6.283, 22.481], [1.016, 5.244, 18.788], [4.741, -0.085, 18.992], [8.656, 7.19, 15.524], [6.734, 3.917, 18.704], [8.625, 5.964, 12.036], [9.995, 9.066, 16.988], [7.9, 1.251, 14.082], [3.038, 8.89, 17.336], [3.568, 10.457, 13.829], [9.858, 10.079, 14.591], [3.562, 10.053, 15.665], [6.37, 7.328, 15.616], [7.52, 3.469, 12.648], [4.857, 4.27, 19.299], [3.36, 6.197, 18.336], [8.145, 9.55, 12.629], [6.995, 0.632, 16.124], [6.33, 2.766, 17.238], [10.632, 0.337, 16.71], [7.0, 5.297, 12.895], [0.638, 0.262, 18.599], [10.124, 8.063, 15.015], [1.291, 8.25, 19.167], [4.388, 5.726, 15.596], [5.324, 4.071, 15.951], [6.877, 5.099, 14.749], [9.856, 7.803, 10.396]]}, "run_times": ["melt and quench of 2 cells with the learned potential PET-MAD, 64 runs (170 atoms): 2,797 to 6,468 s each on 4 vCPUs (AMD EPYC, Intel Xeon).", "r²SCAN relaxation in VASP, 127 runs (170 atoms): 1,144 to 11,300 s each on 16 vCPUs (AMD EPYC, Intel Xeon).", "HSE06 single point in VASP, 4 runs (170 atoms): 1,618 to 2,633 s each on 16 vCPUs (AMD EPYC)."]}